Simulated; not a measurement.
{"formula": "CuAuSe4", "space_group": "P2_1/m", "property": "surface energy and band edges", "of": {"face": "(0 0 1)", "termination": "Se, with Cu at 0.24 Å beneath it as cut"}, "method": {"name": "r²SCAN on a slab, with HSE06 for the band edges that are marked so", "program": "dft", "known_error": "In our tests on ten faces, ionisation energies were on average 0.4 eV off in HSE06 and 0.8 in r²SCAN, and up to 1.1 and 1.7 too low (MgO), and seven faces' affinities 0.3 and 0.4 eV off on average, and up to 0.9 and 1.2; the surface energy is untested."}, "notes": ["The cut breaks 6.0 Cu–Se (2.40 Å) bonds per nm², for the two new faces together.", "The slab is bare and stoichiometric. A learned potential (PET-OMat) chose its cut and starting positions, from which r²SCAN relaxed it, with its middle held. A reconstruction may have been missed.", "The values leave out spin–orbit coupling.", "The remaining notes are on the crystal's structure and ground state.", "r²SCAN puts Cu's and Ag's filled d levels too high, so such a compound's gap is typically 0.6 to 1.1 eV too narrow, and can close."], "values": {"surface_energy_J_per_m2": 0.25, "ionisation_energy_eV": 4.98, "electron_affinity_eV": 4.87, "ionisation_energy_hse06_eV": 5.31, "electron_affinity_hse06_eV": 4.83, "gap_at_face_eV": 0.11, "tensile_surface_stress_averaged_over_directions_N_per_m": -0.4, "outer_atoms_move_out_from_slab_middle_A": {"Se": 0.02}}, "structure": {"cell": {"a": 4.488, "b": 7.453, "c": 8.124, "beta": 93.62}, "sites": [["Cu", "2e", 0.4605, 0.25, 0.3385], ["Au", "2a", 0, 0, 0], ["Se", "2e", 0.5676, 0.25, 0.632], ["Se", "2e", 0.6541, 0.25, 0.0675], ["Se", "4f", 0.1038, 0.4995, 0.3054]], "relaxed_in": "r²SCAN", "starting_structure": "a measured one from the Crystallography Open Database", "slab": {"atoms": 36, "thickness_A": 24.3, "surface_cell": {"a": 4.49, "b": 7.45, "gamma": 90.0}}}, "ground_state": {"method": "r²SCAN", "program": "dft", "energy_above_hull_meV_per_atom": 0, "magnetic_order": "none"}, "run_times": {"this_property": ["The learned potential PET-OMat, first guess at the structure, which DFT may not use (12 atoms): 10 s on 4 vCPUs (AMD EPYC).", "The learned potential PET-OMat, screening and relaxations of candidate slabs, 3 runs (at most 128 atoms): from 41 s (1 face) to 7.8 min (16 faces) on 16 vCPUs (AMD EPYC), summing to 10 min.", "r²SCAN relaxation in a fixed cell, 6 runs (cell with vacuum): from 23 s (24 atoms, 15 k-points, 7 steps) to 51 s (60 atoms, 9 k-points, 4 steps) on 16 vCPUs (AMD EPYC), summing to 4.1 min.", "r²SCAN single point, 13 runs: from 17 s (24 atoms, 64 k-points) to 7.6 min (120 atoms, 28 k-points, cell with vacuum) on 16 vCPUs (AMD EPYC), summing to 22 min.", "r²SCAN single point, 6 runs: from 30 s (12 atoms, 144 k-points) to 55 s (36 atoms, 6 k-points, cell with vacuum) on 4 vCPUs (AMD EPYC), summing to 3.6 min.", "r²SCAN single point with band energies, 3 runs (cell with vacuum): from 56 s (36 atoms, 28 k-points, bands at 26 k-points) to 1.8 min (60 atoms, 16 k-points, bands at 14 k-points) on 16 vCPUs (AMD EPYC), summing to 4.4 min.", "r²SCAN single point with band energies, 2 runs (12 atoms, bands at 1 k-point): 14 s (54 k-points) and 20 s (72 k-points) on 4 vCPUs (AMD EPYC).", "HSE06 single point with band energies (12 atoms, 54 k-points, bands at 8 k-points): 53 s on 16 vCPUs (AMD EPYC).", "HSE06 single point (12 atoms, 54 k-points): 88 s on 16 vCPUs (AMD EPYC).", "HSE06 single point, 3 runs (cell with vacuum): from 74 s (24 atoms, 12 k-points) to 2.8 min (36 atoms, 6 k-points) on 16 vCPUs (AMD EPYC), summing to 6.5 min.", "Together these used 13 vCPU-hours.", "These runs were for 5 cuts of its faces together."]}}